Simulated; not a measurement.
{"formula": "SrMnGe", "space_group": "P4/nmm", "property": "orbital make-up of the electronic states", "method": {"name": "r²SCAN, with Löwdin's projections of the states", "program": "our DFT code", "known_error": "In our tests on 61 crystals, our DFT code and VASP agreed within 0.05 eV on a centre and 1 point on a share nine times in ten, but another choice of orbitals often changes a share by 10 to 60% of itself, and typically moves a centre by 0.1 eV, or by 0.3 for an early metal's d and 0.7 for a metal's p."}, "notes": ["Our DFT code projects the states on free atoms' orbitals, made orthogonal by Löwdin's method, and our own script averages over energy, so counts and shares are approximate.", "A shell's centre is the mean energy of the middle 80% of its filled states, over all its element's atoms, and its marks are the means around their 10% and 90% points. Its count includes its share of the bonds, so a formally empty shell has one too.", "Energies are from the valence-band top, and states are counted down to −12 eV, or −17 for Ge 4s and Ge 4p. A shell may have gaps between its marks, so its centre is a mean and needn't be a level. Weight in a distant band can pull a mark far out, and the centre too.", "The shares of the highest filled and the lowest empty state are means over any states that are degenerate with them. Those within 0.3 eV can differ, since a flatter band nearby can outweigh that state.", "The rest of the states lies in shells that aren't named, such as most elements' outer s, or in no orbital, as between the atoms. Most metals' empty p shells aren't projected on, so their neighbours' counts and shares take in part of that weight.", "The empty d shell of Sr is projected on for the shares, and not for the counts.", "The d shell of Sr is wide enough to take in part of the neighbours' states, so its weight in the filled states can be too high.", "The remaining notes are on the crystal's structure and ground state.", "r²SCAN can choose the wrong magnetic order, or give one to a crystal that really has none."], "caution": "The crystal's structure or ground state is in some doubt; see the notes after the results.", "structure": {"origin_choice": 2, "cell": {"a": 4.398, "c": 7.476}, "sites": [["Sr", "2c", 0.25, 0.25, 0.3294], ["Mn", "2a", 0.75, 0.25, 0], ["Ge", "2c", 0.25, 0.25, 0.7983]], "relaxed_in": "r²SCAN", "starting_structure": "a calculated one from the Materials Project"}, "values": {"filled_shells": {"Mn 3d": {"electrons_per_atom": 5.5, "centre_eV": -3.46, "lower_mark_eV": -4.2, "upper_mark_eV": -1.4}, "Ge 4s": {"electrons_per_atom": 1.6, "centre_eV": -8.5, "lower_mark_eV": -9.2, "upper_mark_eV": -5.3}, "Ge 4p": {"electrons_per_atom": 4.1, "centre_eV": -2.19, "lower_mark_eV": -4.2, "upper_mark_eV": -0.8}}, "shares_within_0.3_eV_of_the_valence_band_top_percent": {"Ge 4p": 43, "Mn 3d": 40, "Sr 4d": 12, "the rest": 4}, "shares_within_0.3_eV_of_the_conduction_band_bottom_percent": {"Sr 4d": 55, "Mn 3d": 27, "Ge 4p": 6, "the rest": 12}, "shares_of_the_highest_filled_state_percent": {"Ge 4p": 45, "Mn 3d": 45, "Sr 4d": 6, "the rest": 4}, "shares_of_the_lowest_empty_state_percent": {"Sr 4d": 64, "Mn 3d": 21, "Ge 4p": 3, "the rest": 12}}, "ground_state": {"method": "r²SCAN", "program": "our DFT code", "energy_above_hull_meV_per_atom": 0, "magnetic_order": "antiferromagnetic"}, "notes_on_the_results": {"notes": ["The remaining notes are on the crystal's structure and ground state.", "Calculated moments can open a gap as narrow as this crystal's in one that is really a metal, as r²SCAN's do in TaSe₂, though a real gap may also be wider."]}, "run_times": {"this_property": ["Our DFT code, r²SCAN single point with density of states, 2 runs (12 atoms, 147 k-points, 676-point k-mesh for the density of states, spin-polarised): 18 to 22 s each on 16 vCPUs (AMD EPYC).", "Of these, the runs added for the analysis of the shells (methods run: r²SCAN) used 5.9 vCPU-minutes.", "Of these, the runs added for the analysis of the band edges (methods run: r²SCAN) used 4.8 vCPU-minutes.", "A calculation may also rest on runs that weren't added for it."]}}